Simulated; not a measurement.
{"formula": "ZrCo", "space_group": "Pm-3m", "property": "optical response and colour of a metal", "method": {"name": "r²SCAN", "program": "dft", "known_error": "In our tests on 21 metals, its reflectance near 633 nm missed the measured one by 4 percentage points in the median, but by 19 to 28 in copper, TiN and AuAl₂, and in an earlier test by 38 in VN."}, "notes": ["The spectrum is that of independent particles, without local fields or spin–orbit coupling. The free electrons' damping isn't calculated, but taken as 0.1 eV. The transitions between bands are smeared by 0.1 eV, and their lifetimes, which would smooth peaks and dips, are left out.", "A reflectance is a flat surface's at normal incidence, and the colour is that of its mirror reflection in daylight. They and ε are means over polarisations. The film is free-standing and has that mean ε, and the sunlight is AM1.5G. The sphere is far smaller than the wavelength, and a value for a range is a mean over photon energy.", "These are the figures of the magnetic order that is given, and can change much with that order. The plasma energy and colour can be far off if the moments are false.", "The lowest plasmon is taken as the first energy at which ε₁ rises through zero with an ε₂ under 2, or under 5 if that zero is sharp. The strongest peak of energy loss can lie far higher. Over 8 eV ε₁ often grazes zero, so the plasmon can be many eV wide, and another zero could have counted. Its energy hasn't been tested against measurement.", "The remaining notes are on the crystal's structure and ground state.", "r²SCAN can give a metal moments that are too large, or that the real one lacks, and can choose the wrong order."], "values": {"unscreened_plasma_energy_of_free_electrons_eV": 5.12, "lowest_plasmon_eV": 14.19, "interband_onset_eV": null, "reflectance_percent": {"450 nm": 51, "550 nm": 45, "633 nm": 45, "650 nm": 44}, "permittivity_at_633_nm": {"ε1": 8.5, "ε2": 16}, "interband_ε2": {"0.5 eV": 16, "0.75 eV": 18, "1 eV": 16, "1.25 eV": 14, "1.5 eV": 14, "2 eV": 16, "3 eV": 18, "5 eV": 12}, "colour_CIELAB": {"L*": 73, "a*": 1, "b*": -5, "C*": 5}, "sunlight_absorbed_by_an_opaque_piece_percent": 49, "daylight_through_a_10_nm_film_percent": 26, "absorption_of_a_small_sphere_in_water_um2_per_um3": {"400 to 700 nm": 11, "700 to 1350 nm": 7.4}, "mean_interband_ε2_from_800_to_2500_nm": 16}, "structure": {"cell": {"a": 3.209}, "sites": [["Zr", "1a", 0, 0, 0], ["Co", "1b", 0.5, 0.5, 0.5]], "relaxed_in": "r²SCAN", "starting_structure": "a measured one from the Crystallography Open Database"}, "ground_state": {"method": "r²SCAN", "program": "dft", "energy_above_hull_meV_per_atom": 0, "magnetic_order": "ferromagnetic"}, "notes_on_the_results": {"notes": ["The mean ε₁ first rises through zero at 1.28 eV, but with an ε₂ of 15 that is too damped to count as a plasmon. The lowest zero that is sharp, or has little loss, is the plasmon at 14.19 eV.", "Up to 8 eV, the mean ε₂ of the transitions between bands has local peaks of 19 at 0.7 eV, 21 at 2.8 eV and 20 at 3.8 eV. It is already over 1 at 0.3 eV, the lowest energy that is looked at, so no onset is given. A clear window, in which it stays under 1 just above the plasmon, is looked for only where the plasmon lies under 5 eV.", "Between 0.5 and 5 eV, a small sphere of it in water absorbs with its most prominent peak at 1.32 eV, where its cross-section for each volume is 9.0 μm² per μm³ and ε is 1.4 + 14i. By 5 eV that cross-section has risen further, to 45. The sphere's plasmon needs ε₁ near −3.5 and a small ε₂."]}, "run_times": {"this_property": ["r²SCAN single point with independent-particle optics (2 atoms, 6,912 k-points, 21 empty bands, spin-polarised): 45 s on 4 vCPUs (AMD EPYC)."]}}